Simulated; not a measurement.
{"formula": "Rb2LiNp3O12", "space_group": "R-3m", "property": "spin–orbit splittings at the band edges", "method": {"name": "r²SCAN with spin–orbit coupling", "program": "dft", "known_error": "In our tests on 11 semiconductors with no atom heavier than tellurium, r²SCAN's split-off energies were typically 5% under the measured ones (in Carrier and Wei, arXiv:cond-mat/0403409), while its gaps are usually too narrow, and its spin splittings have had only one test against measurement (Sakano et al., arXiv:1205.3005)."}, "notes": ["The bands, and so the gap, were made self-consistent with spin–orbit coupling, with no atom moved.", "The crystal has an inversion, which with time reversal keeps every level twofold, so no band's spins are split.", "Coordinates of k are in the reciprocal axes of the conventional cell.", "The remaining notes are on the crystal's structure and ground state.", "Where empty 5f levels set the gap, that in r²SCAN can be far narrower than a hybrid functional's, and we haven't tested it against measurement.", "With spin–orbit coupling a gap in r²SCAN is usually too narrow, so it needn't be nearer the real one than the gap without."], "structure": {"cell": {"a": 7.872, "c": 17.176}, "sites": [["Rb", "6c", 0, 0, 0.376], ["Li", "3a", 0, 0, 0], ["Np", "9d", 0.5, 0, 0.5], ["O", "18h", 0.1302, 0.8698, 0.1936], ["O", "18h", 0.1279, 0.8721, 0.9341]], "relaxed_in": "r²SCAN", "starting_structure": "a calculated one from the Alexandria database"}, "values": {"r²SCAN_gap_without_the_coupling_eV": 1.19, "r²SCAN_gap_with_the_coupling_eV": 0.79, "valence_top_at": "Γ", "conduction_bottom_at": "zone-boundary point k = (0, 0, 1.5)", "valence_spin_splitting_meV": 0, "valence_spin_splitting_coefficient_α_eV_Å": 0, "conduction_spin_splitting_meV": 0, "conduction_spin_splitting_coefficient_α_eV_Å": 0}, "ground_state": {"method": "r²SCAN", "program": "dft", "energy_above_hull_meV_per_atom": 53, "magnetic_order": "none"}, "notes_on_the_results": {"notes": ["Without the coupling, neither edge is a threefold level that lies clear of the other bands, so no split-off energy is given."]}, "run_times": {"this_property": ["r²SCAN+SOC single point with band energies (18 atoms, 50 k-points, with a search for the band edges over many further k-points): 2.3 min on 16 vCPUs (Intel Xeon)."]}}